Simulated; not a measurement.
{"formula": "Ba4SnSb4", "space_group": "P4_2/nmc", "property": "band gap", "method": {"name": "HSE06, without phonons or spin–orbit coupling, but for the values that name the coupling", "program": "dft", "known_error": "In our tests on 27 semiconductors to which it gave under 1 eV, HSE06 missed the measured gap by 0.2 eV on average."}, "notes": ["The change that spin–orbit coupling makes to the gap is from HSE06 made self-consistent with it.", "The gap with the coupling is the one to compare with measurement.", "In our tests on 16 gaps under 4 eV, HSE06 with the coupling was 0.2 eV narrower than measured on average, and it can be 1 eV narrower in an ionic crystal."], "caution": "Some of these results are doubtful; see the notes after them.", "values": {"band_gap_eV": 0.39, "gap_type": "direct", "valence_top_at": "Γ", "conduction_bottom_at": "Γ", "least_direct_gap_eV": 0.39, "band_gap_with_spin_orbit_eV": 0.2, "least_direct_gap_with_spin_orbit_eV": 0.2}, "structure": {"origin_choice": 2, "cell": {"a": 10.052, "c": 7.316}, "sites": [["Ba", "8g", 0.25, 0.0156, 0.5587], ["Sn", "2a", 0.75, 0.25, 0.75], ["Sb", "8g", 0.25, 0.5144, 0.0378]], "relaxed_in": "r²SCAN+rVV10", "starting_structure": "a calculated one from the Alexandria database"}, "ground_state": {"method": "r²SCAN+rVV10", "program": "dft", "energy_above_hull_meV_per_atom": 16, "band_gap_eV": 0.13, "band_gap_with_spin_orbit_eV": 0.0, "magnetic_order": "none"}, "notes_on_the_results": {"notes": ["In so narrow a gap the coupling may have inverted the bands, which this calculation doesn't check.", "The remaining notes are on the crystal's structure and ground state.", "Spin–orbit coupling takes the ground state's density of states at the Fermi level from 0.00 to 0.03 per eV per atom."]}, "run_times": {"this_property": ["HSE06 single point with band energies, 9 runs (18 atoms): from 27 s (8 k-points, bands at 2 k-points) to 69 s (36 k-points, bands at 5 k-points) on 32 vCPUs (AMD EPYC), summing to 6.0 min.", "HSE06+SOC single point (18 atoms, 3×3×3 k-mesh): 3.1 min on 32 vCPUs (AMD EPYC).", "HSE06+SOC single point with band energies, 2 runs (18 atoms, 3×3×3 k-mesh, bands at 5 k-points): 35 to 39 min each on 8 vCPUs (AMD EPYC).", "Together these used 15 vCPU-hours."]}}